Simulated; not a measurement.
{"formula": "As2Se2S", "space_group": "C2/m", "property": "Bader charges", "method": {"name": "r²SCAN+rVV10, with Bader's analysis of the density", "program": "our DFT code", "known_error": "In our tests on over 100 crystals, our DFT code's and VASP's mean charges of an element differed by 0.01 e in the median, and by about 0.3 e at most, in perchlorates, where our DFT code's match a calculation with all the electrons."}, "notes": ["Sites are numbered by element in the order of the structure's list, and are given only where an element's atoms differ by 0.05 e or more.", "A Bader charge is not an oxidation state: in a salt it's usually smaller, and in an alloy it also counts how the atoms share the space.", "Our own script averages the atoms' charges, and gives any maximum of the density on a bond between two like atoms of a non-metal or metalloid to those atoms."], "caution": "The crystal's structure or ground state is in some doubt; see the notes after the results.", "values": {"mean_charges_e": {"As": 0.68, "Se": -0.37, "S": -0.6}, "charges_of_unlike_sites_e": {"As1": 0.51, "As2": 0.84, "Se1": -0.4, "Se2": -0.34}, "mean_basin_volumes_Å3": {"As": 18.4, "Se": 27.8, "S": 26.2}}, "structure": {"cell": {"a": 13.729, "b": 3.672, "c": 9.455, "beta": 95.85}, "sites": [["As", "4i", 0.1076, 0, 0.4223], ["As", "4i", 0.2938, 0, 0.8689], ["Se", "4i", 0.2672, 0, 0.3302], ["Se", "4i", 0.4758, 0, 0.7205], ["S", "4i", 0.1431, 0, 0.9569]], "relaxed_in": "r²SCAN+rVV10", "starting_structure": "a calculated one, made by putting other elements into a structure from the Materials Project or the Crystallography Open Database and relaxing it with the learned potential PET-OMat"}, "ground_state": {"method": "r²SCAN+rVV10", "program": "our DFT code", "energy_above_hull_meV_per_atom": 34, "magnetic_order": "none"}, "notes_on_the_results": {"notes": ["The remaining notes are on the crystal's structure and ground state.", "The crystal lies 34 meV per atom above another structure of this formula, one from our own calculations in space group P1, whose strongest bonds, judged by their lengths, form layers.", "At its size, the gap in r²SCAN+rVV10 is typically 20 to 40% too narrow, by our tests, and can be under half the real one."]}, "run_times": {"this_property": ["Our DFT code, r²SCAN+rVV10 single point with Bader charges (10 atoms, 160 k-points): 20 s on 4 vCPUs (AMD EPYC)."]}}